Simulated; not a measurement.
{"formula": "La2RhGa2", "space_group": "C2/m", "property": "Bader charges", "method": {"name": "r²SCAN, with Bader's analysis of the density", "program": "our DFT code", "known_error": "In our tests on over 100 crystals, our DFT code's and VASP's mean charges of an element differed by 0.01 e in the median, and by about 0.3 e at most, in perchlorates, where our DFT code's match a calculation with all the electrons."}, "notes": ["Sites are numbered by element in the order of the structure's list, and are given only where an element's atoms differ by 0.05 e or more.", "A Bader charge is not an oxidation state: in a salt it's usually smaller, and in an alloy it also counts how the atoms share the space.", "Our own script averages the atoms' charges, and gives any maximum of the density on a bond between two like atoms of a non-metal or metalloid to those atoms.", "Electrons between the atoms, as in an electride, count as an atom's unless the density has a maximum there."], "structure": {"cell": {"a": 10.837, "b": 4.594, "c": 10.594, "beta": 117.21}, "sites": [["La", "4i", 0.0812, 0, 0.3835], ["La", "4i", 0.3255, 0, 0.8223], ["Rh", "4i", 0.3459, 0, 0.1166], ["Ga", "4i", 0.091, 0, 0.9409], ["Ga", "4i", 0.3805, 0, 0.3812]], "relaxed_in": "r²SCAN", "starting_structure": "a calculated one from the Alexandria database"}, "values": {"mean_charges_e": {"La": 1.23, "Rh": -1.14, "Ga": -0.66}, "charges_of_unlike_sites_e": {"La1": 1.15, "La2": 1.32, "Ga1": -0.24, "Ga2": -1.08}, "mean_basin_volumes_Å3": {"La": 24.7, "Rh": 23.1, "Ga": 22.4}}, "ground_state": {"method": "r²SCAN", "program": "our DFT code", "energy_above_hull_meV_per_atom": 63, "magnetic_order": "none"}, "run_times": {"this_property": ["Our DFT code, r²SCAN single point with Bader charges (10 atoms, 450 k-points): 12 s on 16 vCPUs (AMD EPYC)."]}}